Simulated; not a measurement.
{"material": "P4/mmm MnAl(001) on R3m BaTiO₃(11-20)", "family": "metals on semiconductors and insulators", "design": {"substrate": "BaTiO3 R3m", "film": "MnAl", "fit": 1}, "method": "One abrupt interface between two stoichiometric slabs in vacuum, at 0 K, with the film strained to the substrate. Indices are on the axes of each space group's standard setting. Each crystal was relaxed beforehand in r²SCAN+rVV10 in VASP. The learned potential PET-MAD ranked its faces and endings, and with D3 chose the arrangement, and but for magnetic metals and some other magnets set the film's thinning and inner displacements and each slab's far face, which DFT holds as they are. r²SCAN+rVV10 in our DFT code (PAW, 480 eV, dipole correction) relaxed up to 6 Å on each side of the interface, and the same atoms of each slab alone, for up to three pairs of endings. The values are those of the pair with the highest work of separation less the cost of its two cuts, which is the potential's less what the bare slabs gain in DFT. Band edges are those of the unstrained bulk crystals in HSE06, plus any spin–orbit shift from r²SCAN in VASP, lined up by the atoms' potentials in each slab's middle, and followed to the interface along any field there.", "check_against_measurements": {"summary": "The barriers were compared with published measurements on 249 pairs, whatever face was measured and with a pair's two barriers related by its measured gap, and were 0.45 eV off for electrons and 0.53 for holes (root mean square), with the largest misses on wide gaps. Their differences between two substrates under one metal beat predicting none, though for electrons only narrowly without the gaps of over 5 eV, but those between two metals on one substrate didn't: they were 0.44 eV off against 0.38, though 70% of those measured at 0.2 eV or more had the right sign. The works were compared with those of 62 pairs, mostly from liquid drops on ceramics or glass and then raised by 28% (the median by which the solid metals' calculated surface energies exceed their liquids' measured surface tensions), and were 0.76 J/m² too high on average, most of all on nitrides, SiC and diamond, and their differences were worse than predicting none (1.04 against 0.54 J/m²). The dipole is unchecked. Where two metals' barriers were calculated to differ by 0.65 eV or more, the measured difference was typically a third of that, so a ranking of metals is the calculation's, and may not hold in real contacts. The 25 electron barriers that were calculated at 0.6 eV or less, with 1.5 eV or more for holes, were 0.5 eV too low on average. About a fifth of the library was added after this comparison: most of its magnets, ordered alloys and semimetals, every crystal of over 24 atoms, and those with Pr, Nd or a noble gas. Eleven electron barriers with those metals, seven of them Cr's, were then 0.77 eV off, or 0.43 without Cr on BN, which was 2.2 eV too low. Three more were stopped unfinished.", "properties": {"electron barrier": {"bar": "missed, with an error in a change of substrate of 0.63 eV, against a bar of 0.40 and 1.31 for predicting no change", "least_change_taken_as_resolved": "0.65 eV"}, "hole barrier": {"bar": "missed, with an error in a change of substrate of 0.80 eV, against a bar of 0.40 and 1.71 for predicting no change", "least_change_taken_as_resolved": "0.8 eV"}}, "failed": {"a barrier's change between two metals on one substrate": "an error of 0.44 eV, against a bar of 0.40 and 0.38 for predicting no change", "work of separation": "an error in a change of 1.04 J/m², against a bar of 0.45 and 0.54 for predicting no change"}}, "warnings": ["r²SCAN often makes a magnetic metal's moments too large, as it may MnAl's.", "Nothing tests whether the two crystals would react, or whether this interface could be grown. Other faces, endings or oxygen contents can give very different values."], "caution": "Some of these results are doubtful; see the notes after them.", "substrate": {"formula": "BaTiO3", "space_group": "R3m", "lattice_lengths_A": [5.654, 5.654, 6.944], "face": "(11-20)", "cells_in_the_ending": 1, "outer_planes_before_relaxing": "O, BaTiO at 1.4 Å, O₂ at 2.8 Å", "hse06_gap_eV": 3.67, "r2scan_rvv10_gap_without_spin_orbit_coupling_eV": 2.6, "spin_orbit_coupling_included": true, "bare_ionisation_energy_eV": 7.01, "bare_electron_affinity_eV": 3.34}, "film": {"formula": "MnAl", "space_group": "P4/mmm", "lattice_lengths_A": [2.79, 2.79, 3.52], "face": "(001)", "cells_in_the_ending": 1, "outer_planes_before_relaxing": "Al, Mn at 1.8 Å", "note": "The lattice lengths are the unstrained crystal's, and the bare levels the strained film's.", "bare_work_function_eV": 4.38}, "fit": "6 cells of MnAl(001) on 2 of BaTiO₃(11-20), with [100] along [1-102], in 45.3 Å² and 118 atoms; the film is strained by +1.5% and −4.4% in the plane and +1.6% along its normal", "values": {"electron_barrier_eV": 0.28, "hole_barrier_eV": 3.39, "work_of_separation_J_per_m2": 1.73, "shortest_distance_across_A": 1.76, "interface_dipole_eV": 0.76}, "standard_errors": {"electron_barrier_eV": 0.2, "hole_barrier_eV": 0.2, "interface_dipole_eV": 0.2}, "definitions": {"electron_barrier_eV": "The substrate's conduction edge less the Fermi level.", "hole_barrier_eV": "The Fermi level less the substrate's valence edge.", "work_of_separation_J_per_m2": "The energy to part the interface into two relaxed slabs, with the film still strained.", "shortest_distance_across_A": "The shortest distance between an atom of the substrate and one of the film.", "interface_dipole_eV": "How far joining raises the film's levels against the substrate's, from where a common vacuum level puts them.", "standard_errors": "Rough allowances for tied endings, a field in a slab, charge in r²SCAN's bands or a semimetal's gap on the k-mesh. They aren't statistical, and leave out the method's own error."}, "search": ["the learned potential PET-MAD, with D3's dispersion, relaxed 32 placings of 2 pairs of endings, and has a work of separation of 1.90 J/m² for this one", "BaTiO₃ ends, before relaxing and in one cell of its face, in O, BaTiO at 1.4 Å, O₂ at 2.8 Å", "MnAl ends, before relaxing and in one cell of its face, in Al, Mn at 1.8 Å", "the potential has no spin, and was given Cr in place of Mn", "in the search, magnetic MnAl kept its bulk's structure throughout"], "other_endings": ["in the same DFT with MnAl ending in Mn, Al at 1.8 Å, which ranks 0.28 J/m² behind: electron barrier 0.26 eV, hole barrier 3.41 eV, dipole +0.23 eV and work of separation 1.46 J/m² (its joined cell's furthest atom, of Mn, moved 0.56 Å; less sure, for charge in r²SCAN's own bands)"], "bonding": "shortest distance across 1.76 Å (Al–O, the film's atom first); contacts within 1.17 times their covalent radii and 0.7 Å of both atoms' shortest: Al–O 6.6 per nm² at 1.76–1.90 Å, Al–Ba 8.8 per nm² at 3.45–3.81 Å", "magnetism": ["bulk MnAl is antiferromagnetic, with 3.1 µB on Mn, which came lowest from 6 collinear starts in VASP's r²SCAN before it was relaxed, by 30 meV for each magnetic atom; longer and non-collinear orders weren't tried, and the real crystal's may differ", "in our DFT code's spheres, which differ from VASP's, its magnetic atoms nearest the interface have 2.6 to 2.7 µB on Mn, against 3.0 µB on Mn at the bare face; inside the slab they have 3.1 µB on Mn", "MnAl's cells are counted as magnetic ones, and its slab's moments needn't cancel", "with spins started as in the bulk, the joined cell has 9.2 µB, and its parts 6.3"], "moments_of_the_structures_atoms_bohr_magnetons": [-0.0, -0.0, -0.0, -0.0, 0.0, 0.0, -0.0, -0.0, 0.0, 0.0, 0.0, -0.0, -0.0, 0.0, 0.0, 0.0, -0.0, -0.01, 0.0, 0.0, 0.0, -0.0, -0.06, 0.01, 0.01, 0.0, -0.0, -0.08, 0.01, 0.0, -0.0, -0.0, -0.01, -0.0, 0.02, -0.0, -0.0, -0.0, -0.0, -0.0, -0.0, -0.0, -0.0, 0.0, 0.0, -0.0, -0.0, -0.01, 0.0, 0.0, 0.0, -0.0, -0.03, 0.0, 0.0, 0.0, -0.0, -0.1, 0.01, 0.01, 0.01, -0.0, -0.13, 0.01, 0.0, 0.0, -0.0, -0.02, -0.0, 0.03, 3.77, -0.0, -3.02, 0.01, 3.07, -0.01, -2.56, 0.03, 3.77, -0.0, -3.03, 0.01, 3.11, -0.0, -2.64, 0.02, 3.77, -0.0, -3.03, 0.01, 3.11, -0.01, -2.64, 0.03, 3.77, -0.0, -3.02, 0.01, 3.06, -0.0, -2.63, 0.06, 3.77, -0.0, -3.03, 0.01, 3.11, 0.01, -2.68, 0.06, 3.77, -0.0, -3.03, 0.01, 3.11, -0.0, -2.68, 0.06], "structure": {"cell_A": [[0.015, 5.664, 0.0], [-8.003, 0.0, 0.0], [0.0, 0.0, 48.0]], "symbols": "O Ba Ti O O O Ba Ti O O O Ba Ti O O O Ba Ti O O O Ba Ti O O O Ba Ti O O O Ba Ti O O O Ba Ti O O O Ba Ti O O O Ba Ti O O O Ba Ti O O O Ba Ti O O O Ba Ti O O O Ba Ti O O Mn Al Mn Al Mn Al Mn Al Mn Al Mn Al Mn Al Mn Al Mn Al Mn Al Mn Al Mn Al Mn Al Mn Al Mn Al Mn Al Mn Al Mn Al Mn Al Mn Al Mn Al Mn Al Mn Al Mn Al", "substrate_atoms": 70, "positions_from_the_learned_potential_A": [[-2.03, 4.23, 7.16], [-0.0, 5.64, 8.19], [-2.0, 3.03, 8.42], [-0.04, 2.67, 8.34], [-2.03, 4.16, 9.83], [-2.04, 1.24, 9.68], [0.0, 2.82, 11.19], [-1.94, 0.08, 11.13], [-0.06, 5.61, 11.14], [-2.04, 1.34, 12.56], [-2.03, 4.17, 12.59], [0.01, 5.66, 13.99], [-1.95, 2.89, 13.99], [-0.06, 2.77, 13.99], [-2.03, 4.17, 15.38], [-2.04, 1.34, 15.42], [0.0, 2.83, 16.81], [-1.96, 0.05, 16.81], [-0.05, 5.6, 16.81], [-2.04, 1.34, 18.21], [-2.03, 4.17, 18.24], [0.01, 5.66, 19.64], [-1.95, 2.89, 19.64], [-0.06, 2.77, 19.64], [-2.03, 4.19, 21.06], [-2.03, 1.35, 21.13], [-7.99, 2.79, 22.44], [-1.97, 0.0, 22.44], [-0.05, 5.59, 22.5], [-2.05, 1.25, 23.97], [-2.03, 4.11, 23.85], [-0.03, 5.55, 25.28], [-1.91, 2.82, 25.19], [-0.07, 2.69, 25.28], [-2.05, 4.1, 26.56], [-6.03, 4.23, 7.16], [-4.01, 5.64, 8.19], [-6.0, 3.03, 8.42], [-4.04, 2.67, 8.34], [-6.03, 4.16, 9.83], [-6.05, 1.24, 9.68], [-4.0, 2.82, 11.19], [-5.95, 0.08, 11.13], [-4.06, 5.61, 11.14], [-6.04, 1.34, 12.56], [-6.03, 4.17, 12.59], [-3.99, 5.66, 13.99], [-5.96, 2.89, 13.99], [-4.06, 2.77, 13.99], [-6.03, 4.17, 15.38], [-6.04, 1.34, 15.42], [-4.0, 2.83, 16.81], [-5.96, 0.05, 16.81], [-4.05, 5.6, 16.81], [-6.04, 1.34, 18.21], [-6.03, 4.17, 18.24], [-3.99, 5.66, 19.64], [-5.96, 2.89, 19.64], [-4.06, 2.77, 19.64], [-6.03, 4.18, 21.09], [-6.03, 1.34, 21.14], [-4.0, 2.79, 22.45], [-5.97, 0.01, 22.46], [-4.06, 5.59, 22.51], [-6.05, 1.28, 24.0], [-6.04, 4.14, 23.96], [-3.95, 5.55, 25.28], [-5.93, 2.8, 25.24], [-4.1, 2.69, 25.31], [-6.07, 3.98, 26.89], [-6.06, 2.61, 40.84], [-4.72, 4.02, 39.05], [-6.06, 2.61, 37.26], [-4.72, 4.02, 35.47], [-6.06, 2.61, 33.69], [-4.72, 4.02, 31.9], [-6.06, 2.61, 30.11], [-4.72, 4.02, 28.32], [-3.39, 2.61, 40.84], [-2.05, 4.02, 39.05], [-3.39, 2.61, 37.26], [-2.05, 4.02, 35.47], [-3.39, 2.61, 33.69], [-2.05, 4.02, 31.9], [-3.39, 2.61, 30.11], [-2.05, 4.02, 28.32], [-0.72, 2.61, 40.84], [-7.39, 4.02, 39.05], [-0.72, 2.61, 37.26], [-7.39, 4.02, 35.47], [-0.72, 2.61, 33.69], [-7.39, 4.02, 31.9], [-0.72, 2.61, 30.11], [-7.39, 4.02, 28.32], [-6.05, 5.44, 40.84], [-4.73, 1.19, 39.05], [-6.05, 5.44, 37.26], [-4.73, 1.19, 35.47], [-6.05, 5.44, 33.69], [-4.73, 1.19, 31.9], [-6.05, 5.44, 30.11], [-4.73, 1.19, 28.32], [-3.38, 5.44, 40.84], [-2.06, 1.19, 39.05], [-3.38, 5.44, 37.26], [-2.06, 1.19, 35.47], [-3.38, 5.44, 33.69], [-2.06, 1.19, 31.9], [-3.38, 5.44, 30.11], [-2.06, 1.19, 28.32], [-0.71, 5.44, 40.84], [-7.39, 1.19, 39.05], [-0.71, 5.44, 37.26], [-7.39, 1.19, 35.47], [-0.71, 5.44, 33.69], [-7.39, 1.19, 31.9], [-0.71, 5.44, 30.11], [-7.39, 1.19, 28.32]], "relaxed_positions_A": [[-2.03, 4.23, 7.16], [-0.0, 5.64, 8.19], [-2.0, 3.03, 8.42], [-0.04, 2.67, 8.34], [-2.03, 4.16, 9.83], [-2.04, 1.24, 9.68], [0.0, 2.82, 11.19], [-1.94, 0.08, 11.13], [-0.06, 5.61, 11.14], [-2.04, 1.34, 12.56], [-2.03, 4.17, 12.59], [0.01, 5.66, 13.99], [-1.95, 2.89, 13.99], [-0.06, 2.77, 13.99], [-2.03, 4.17, 15.38], [-2.04, 1.34, 15.42], [0.0, 2.83, 16.81], [-1.96, 0.05, 16.81], [-0.05, 5.6, 16.81], [-2.04, 1.34, 18.21], [-2.03, 4.17, 18.24], [0.01, 5.66, 19.64], [-1.95, 2.89, 19.64], [-0.06, 2.77, 19.64], [-2.02, 4.2, 21.05], [-2.04, 1.36, 21.12], [-7.99, 2.8, 22.44], [-1.98, 0.0, 22.44], [-0.04, 5.61, 22.5], [-2.05, 1.26, 23.97], [-2.05, 4.11, 23.83], [-0.02, 5.59, 25.28], [-1.91, 2.84, 25.19], [-0.06, 2.72, 25.27], [-2.05, 4.16, 26.52], [-6.03, 4.23, 7.16], [-4.01, 5.64, 8.19], [-6.0, 3.03, 8.42], [-4.04, 2.67, 8.34], [-6.03, 4.16, 9.83], [-6.05, 1.24, 9.68], [-4.0, 2.82, 11.19], [-5.95, 0.08, 11.13], [-4.06, 5.61, 11.14], [-6.04, 1.34, 12.56], [-6.03, 4.17, 12.59], [-3.99, 5.66, 13.99], [-5.96, 2.89, 13.99], [-4.06, 2.77, 13.99], [-6.03, 4.17, 15.38], [-6.04, 1.34, 15.42], [-4.0, 2.83, 16.81], [-5.96, 0.05, 16.81], [-4.05, 5.6, 16.81], [-6.04, 1.34, 18.21], [-6.03, 4.17, 18.24], [-3.99, 5.66, 19.64], [-5.96, 2.89, 19.64], [-4.06, 2.77, 19.64], [-6.03, 4.21, 21.07], [-6.04, 1.37, 21.12], [-4.01, 2.79, 22.45], [-5.98, 0.0, 22.43], [-4.06, 5.61, 22.5], [-6.05, 1.33, 24.0], [-6.05, 4.18, 23.97], [-3.97, 5.59, 25.27], [-5.94, 2.82, 25.21], [-4.11, 2.73, 25.3], [-6.07, 4.0, 26.92], [-6.07, 2.63, 40.72], [-4.73, 4.05, 38.94], [-6.07, 2.63, 37.15], [-4.73, 4.05, 35.36], [-6.07, 2.63, 33.57], [-4.71, 4.05, 31.78], [-6.07, 2.63, 30.12], [-4.82, 4.02, 28.36], [-3.4, 2.63, 40.72], [-2.06, 4.05, 38.94], [-3.4, 2.63, 37.15], [-2.06, 4.05, 35.36], [-3.4, 2.63, 33.57], [-2.07, 4.06, 31.75], [-3.4, 2.65, 29.98], [-2.06, 4.06, 28.27], [-0.73, 2.63, 40.72], [-7.4, 4.05, 38.94], [-0.73, 2.63, 37.15], [-7.4, 4.05, 35.36], [-0.73, 2.63, 33.57], [-7.42, 4.05, 31.78], [-0.74, 2.65, 29.98], [-7.31, 4.02, 28.36], [-6.06, 5.47, 40.72], [-4.74, 1.22, 38.94], [-6.06, 5.47, 37.15], [-4.74, 1.22, 35.36], [-6.06, 5.47, 33.57], [-4.72, 1.21, 31.78], [-6.06, 5.46, 30.11], [-4.79, 1.23, 28.39], [-3.39, 5.47, 40.72], [-2.07, 1.22, 38.94], [-3.39, 5.47, 37.15], [-2.07, 1.22, 35.36], [-3.39, 5.47, 33.57], [-2.07, 1.22, 31.74], [-3.4, 5.46, 29.95], [-2.07, 1.27, 28.2], [-0.73, 5.47, 40.72], [-7.41, 1.22, 38.94], [-0.73, 5.47, 37.15], [-7.41, 1.22, 35.36], [-0.73, 5.47, 33.57], [-7.42, 1.22, 31.78], [-0.73, 5.46, 29.95], [-7.36, 1.23, 28.4]], "largest_force_eV_per_A": 0.056}, "notes_on_the_results": {"known_limit": "An outer plane is only partly filled on BaTiO₃(11-20) (which keeps O of a plane of O₂). Such a face's bare levels may be far from a real surface's, and so may the line-up where the crystals hardly bond. Against measurements of liquid metals on crystals with a gap, this method's works of separation did worse than predicting no change. They are those of ideal, clean faces, and can be many times the measured ones, above all on diamond, SiC and nitrides.", "warnings": ["The Fermi level has reached r²SCAN's own conduction band, whose carriers hold it back, so the barriers are less sure. The edges are read just behind the relaxed atoms.", "The MnAl that is made as a ferromagnet has extra Mn (Fang et al., Sci. Rep. 8, 2525), which this crystal lacks."]}, "run_times": ["structure search with the learned potential PET-MAD and D3 (118 atoms): 193 s on 16 vCPUs (AMD EPYC).", "r²SCAN+rVV10 potentials and edges of a bulk crystal in our DFT code (5 atoms): 8 s on 16 vCPUs (Intel Xeon).", "HSE06 band edges of a bulk crystal in our DFT code (5 atoms): 6 s on 16 vCPUs (AMD EPYC).", "r²SCAN+rVV10 relaxation of a slab in our DFT code, 5 runs (48 to 118 atoms): 15 to 2,244 s each on 16 vCPUs (AMD EPYC, Intel Xeon).", "r²SCAN+rVV10 single point of a slab in our DFT code, 2 runs (118 atoms): 295 to 807 s each on 60 vCPUs (AMD EPYC, Intel Xeon).", "r²SCAN+rVV10 single point of a slab in our DFT code, 3 runs (48 to 70 atoms): 17 to 81 s each on 16 vCPUs (AMD EPYC, Intel Xeon)."]}